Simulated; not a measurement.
{"material": "amorphous Al₁O₀.₃₃N₀.₇₈ on monolayer MoSe₂", "family": "amorphous insulators on monolayer channels", "design": {"channel": "MoSe2", "host": "Al", "guest": null, "share": 0.1, "nitrogen": 0.7}, "what": "one periodic stack of amorphous Al₁O₀.₃₃N₀.₇₈ and monolayer MoSe₂, with two interfaces", "formula": "Al78Mo12H8N62O28Se24", "method": "A stack is periodic, with one perfect trigonal prismatic sheet of 12 formula units between the two faces of a film of the insulator. The film was melted and quenched alone by the learned potential PET-MAD, with every mass set to 25 u, and four hydrogens on each face, which extra anions balance (two H₂O in an oxide). Restraints kept it within 21 Å, the anions apart, and each hydrogen on an anion near its face. That potential, with D3's dispersion, laid the sheet on the film and set the stack's height. Then r²SCAN+rVV10 relaxed its atoms for up to about eight steps at Γ, and r²SCAN at one other k-point lined up the sheet and the film's middle by the potentials at their atoms. The insulator's edges are medians over 6 cells of the glass alone, which PET-MAD quenched and r²SCAN relaxed. They are from PBE0 with 1/ε∞ of exact exchange, in one snapshot of PET-MAD's zero-point and 300 K vibrations. The sheet is cut from the 2H crystal, as r²SCAN+rVV10 relaxes that. Its edges are the free sheet's in HSE06, each moved as spin–orbit coupling moves r²SCAN's. The code is our DFT code, but for the crystal, the spin–orbit shifts and the glass's ε∞, which are VASP's.", "check_against_measurements": {"summary": "This method failed its check, against 20 barriers for holes by photoemission on MoS₂ and WS₂ of one or more layers. A change of insulator was 1.31 eV off (root mean square), where 0.5 was allowed and predicting no change gives 1.28. The values were 1.0 eV off, and the worst, one each of TiO₂ and ZnO, 2.5 eV. Three changes of channel on silica were 0.95 eV off, against 0.57. Six conduction edges by internal photoemission were from 0.4 eV too low to 1.4 eV too high. These figures are from before hydrogen was tethered to the anions in the melt. The channel's gap, which the barrier for electrons subtracts, is unchecked, as are the density, the permittivity and the bonds.", "properties": {}}, "caveats": ["The barriers rest on the dipoles of the film's faces, which the potential and the assumed amount of hydrogen set, and the standard errors leave that out. The potential feels no long-range field, and nothing keeps a film unpolarised. So a stack's barriers are for the film's middle, between faces whose own can differ by 2 eV. An insulator that is grown on a sheet may meet it quite differently, and its screening of the sheet's gap isn't included.", "A stack has a gap if r²SCAN gives it over 0.3 eV at its one k-point. The others are averaged in, and the mean is unsound if they are the majority.", "By our own rule, a cell is partly crystallised if its cations' strongest Bragg peak is over half a perfect crystal's. Glassy ones have 0.15 to 0.4 of it, and some lie between.", "The hybrid's gaps of these glasses can miss those of real films by about 2 eV either way. Silica's is 9.9 eV against a measured 8.9 (Afanas'ev and Stesmans, 2000).", "The quick quench leaves defects in some films, such as molecules of water, or silicon with under four anions."], "this_stack": {"electron_barrier_ev": 1.3, "hole_barrier_ev": 1.264, "r2scan_gap_at_one_k_point_ev": 0.784}, "mean_of_all_stacks": {"electron_barrier_ev": 1.327, "hole_barrier_ev": 1.237, "percent_with_a_gap": 93.75}, "partly_crystallised": false, "strongest_bragg_peak_of_the_cations": 0.303, "closest_pair_across_without_hydrogen": {"atoms": "Se–N", "angstrom": 3.03}, "hydrogens_on_no_anion": 0, "oxygens_with_two_or_more_hydrogens": 0, "quench_ps": 13.8, "structure_from_learned_potential": {"lattice_angstrom": [[11.46, 0.0, 0.0], [-5.73, 9.924, 0.0], [0.0, 0.0, 26.155]], "sites_fractional": [["Mo", 0.1582, 0.677, 0.0528], ["Se", 0.8239, 0.344, 0.9894], ["Se", 0.8244, 0.3432, 0.1169], ["Mo", 0.3239, 0.0103, 0.0528], ["Se", 0.9898, 0.6763, 0.9907], ["Se", 0.9923, 0.6781, 0.1165], ["Mo", 0.1578, 0.177, 0.0527], ["Se", 0.8236, 0.8433, 0.9899], ["Se", 0.8261, 0.8467, 0.1159], ["Mo", 0.3252, 0.5113, 0.0533], ["Se", 0.9864, 0.1748, 0.9912], ["Se", 0.9921, 0.1789, 0.1153], ["Mo", 0.4897, 0.8432, 0.0528], ["Se", 0.1582, 0.5097, 0.9893], ["Se", 0.1578, 0.5109, 0.1163], ["Mo", 0.4936, 0.3444, 0.0539], ["Se", 0.1575, 0.0109, 0.9888], ["Se", 0.1573, 0.0109, 0.1163], ["Mo", 0.6575, 0.677, 0.0537], ["Se", 0.3294, 0.3456, 0.9915], ["Se", 0.3242, 0.3434, 0.1164], ["Mo", 0.8222, 0.0103, 0.0534], ["Se", 0.4919, 0.6771, 0.9898], ["Se", 0.4906, 0.6777, 0.1166], ["Mo", 0.6582, 0.1775, 0.0527], ["Se", 0.3236, 0.8441, 0.9894], ["Se", 0.3235, 0.8439, 0.1161], ["Mo", 0.8243, 0.5095, 0.0537], ["Se", 0.4915, 0.1775, 0.9895], ["Se", 0.4917, 0.1771, 0.1156], ["Mo", 0.9919, 0.8448, 0.053], ["Se", 0.6586, 0.5107, 0.9903], ["Se", 0.6588, 0.5113, 0.1173], ["Mo", 0.9905, 0.3445, 0.053], ["Se", 0.6562, 0.0095, 0.9893], ["Se", 0.6551, 0.0102, 0.1159], ["Al", 0.2016, 0.1713, 0.8534], ["Al", 0.8791, 0.833, 0.6194], ["N", 0.1841, 0.5158, 0.8223], ["O", 0.3819, 0.9147, 0.6895], ["N", 0.9122, 0.119, 0.6346], ["Al", 0.899, 0.4133, 0.3116], ["N", 0.2541, 0.6417, 0.331], ["Al", 0.6503, 0.072, 0.5455], ["Al", 0.4613, 0.9566, 0.4396], ["N", 0.0913, 0.0881, 0.362], ["N", 0.3131, 0.0107, 0.603], ["N", 0.7625, 0.6491, 0.829], ["O", 0.0268, 0.9866, 0.2728], ["Al", 0.2183, 0.1132, 0.615], ["N", 0.1099, 0.6883, 0.4103], ["Al", 0.8857, 0.0077, 0.8176], ["O", 0.6921, 0.1164, 0.8659], ["N", 0.4084, 0.1975, 0.5133], ["Al", 0.6353, 0.1128, 0.7299], ["N", 0.851, 0.8119, 0.548], ["N", 0.6412, 0.3339, 0.8294], ["N", 0.934, 0.5606, 0.5581], ["N", 0.3356, 0.2646, 0.6566], ["N", 0.3741, 0.426, 0.5559], ["Al", 0.3609, 0.9054, 0.7579], ["O", 0.3599, 0.1566, 0.3081], ["O", 0.5926, 0.363, 0.6202], ["O", 0.6144, 0.0718, 0.4045], ["Al", 0.2671, 0.2625, 0.5182], ["Al", 0.2297, 0.4681, 0.5616], ["N", 0.4598, 0.6052, 0.8262], ["N", 0.6269, 0.5237, 0.3122], ["N", 0.8246, 0.6542, 0.6363], ["Al", 0.9243, 0.982, 0.3354], ["N", 0.4832, 0.9349, 0.31], ["Al", 0.3878, 0.1802, 0.4389], ["Al", 0.73, 0.9988, 0.6418], ["O", 0.1645, 0.3553, 0.5101], ["Al", 0.9371, 0.5777, 0.6302], ["Al", 0.4313, 0.7573, 0.3077], ["Al", 0.7279, 0.5007, 0.7918], ["Al", 0.1806, 0.046, 0.3176], ["N", 0.1442, 0.2647, 0.8916], ["O", 0.8883, 0.0261, 0.7418], ["N", 0.5278, 0.5545, 0.6476], ["N", 0.6402, 0.9602, 0.7048], ["Al", 0.9581, 0.1436, 0.5638], ["Al", 0.127, 0.7066, 0.3354], ["O", 0.4285, 0.2407, 0.7484], ["N", 0.948, 0.5582, 0.7655], ["Al", 0.0619, 0.3404, 0.8561], ["Al", 0.8786, 0.189, 0.2757], ["Al", 0.5705, 0.9717, 0.8358], ["Al", 0.5266, 0.2982, 0.6903], ["N", 0.0674, 0.7201, 0.8616], ["Al", 0.0751, 0.1061, 0.4277], ["N", 0.8368, 0.7596, 0.2376], ["N", 0.3347, 0.0065, 0.4245], ["Al", 0.8868, 0.3863, 0.5355], ["N", 0.9746, 0.19, 0.4359], ["N", 0.2466, 0.6532, 0.5536], ["Al", 0.1111, 0.6982, 0.5385], ["N", 0.5012, 0.5405, 0.4446], ["Al", 0.5509, 0.723, 0.4251], ["N", 0.5511, 0.7289, 0.5406], ["Al", 0.1482, 0.87, 0.6312], ["Al", 0.3342, 0.4196, 0.4153], ["Al", 0.467, 0.1799, 0.8048], ["Al", 0.7305, 0.8517, 0.5177], ["O", 0.2132, 0.849, 0.5019], ["N", 0.6839, 0.4553, 0.7233], ["N", 0.8159, 0.0646, 0.3347], ["O", 0.2629, 0.2907, 0.8023], ["O", 0.7228, 0.8397, 0.6338], ["N", 0.0068, 0.951, 0.8282], ["N", 0.5129, 0.0531, 0.7827], ["N", 0.1161, 0.112, 0.5527], ["Al", 0.9309, 0.5221, 0.4212], ["N", 0.5885, 0.1802, 0.6749], ["Al", 0.4614, 0.3322, 0.3338], ["Al", 0.8043, 0.6235, 0.557], ["Al", 0.8663, 0.7878, 0.4217], ["Al", 0.5165, 0.5524, 0.5162], ["Al", 0.4591, 0.3978, 0.6106], ["N", 0.3848, 0.8469, 0.852], ["Al", 0.8309, 0.4124, 0.7226], ["N", 0.0312, 0.9201, 0.4552], ["O", 0.9314, 0.3901, 0.8558], ["Al", 0.4624, 0.0321, 0.6391], ["N", 0.8089, 0.5954, 0.4192], ["Al", 0.6312, 0.9715, 0.3482], ["Al", 0.4146, 0.7753, 0.5173], ["N", 0.8419, 0.355, 0.3807], ["N", 0.2887, 0.0721, 0.837], ["Al", 0.0369, 0.5518, 0.8246], ["O", 0.5931, 0.0008, 0.6086], ["N", 0.6951, 0.8927, 0.814], ["Al", 0.6381, 0.4714, 0.4445], ["O", 0.2617, 0.2433, 0.4457], ["Al", 0.9154, 0.2259, 0.3752], ["O", 0.1468, 0.1035, 0.7346], ["N", 0.8742, 0.8011, 0.3492], ["O", 0.7994, 0.2851, 0.2683], ["Al", 0.6452, 0.7054, 0.8087], ["N", 0.7947, 0.2529, 0.7587], ["Al", 0.0706, 0.3611, 0.4581], ["O", 0.0692, 0.817, 0.5712], ["Al", 0.0299, 0.9229, 0.5272], ["Al", 0.2925, 0.2681, 0.7296], ["N", 0.0226, 0.3351, 0.3167], ["Al", 0.6683, 0.6502, 0.2582], ["Al", 0.351, 0.5154, 0.6685], ["N", 0.8801, 0.4019, 0.6558], ["Al", 0.3652, 0.9875, 0.2882], ["Al", 0.1947, 0.4488, 0.3392], ["N", 0.6476, 0.502, 0.5232], ["O", 0.6855, 0.3347, 0.4667], ["O", 0.9641, 0.1895, 0.817], ["Al", 0.9763, 0.7899, 0.2885], ["Al", 0.0027, 0.3225, 0.6429], ["N", 0.5036, 0.6582, 0.263], ["N", 0.3552, 0.4209, 0.3441], ["N", 0.8668, 0.0743, 0.2224], ["N", 0.3774, 0.0022, 0.2188], ["O", 0.727, 0.8123, 0.4506], ["Al", 0.3043, 0.4586, 0.7959], ["Al", 0.3502, 0.6898, 0.8225], ["Al", 0.3533, 0.0129, 0.5294], ["Al", 0.148, 0.9931, 0.7813], ["Al", 0.0156, 0.0861, 0.6877], ["N", 0.4889, 0.9704, 0.5133], ["Al", 0.4655, 0.8194, 0.6974], ["N", 0.114, 0.7007, 0.6593], ["Al", 0.8991, 0.9371, 0.226], ["Al", 0.2443, 0.8804, 0.8478], ["Al", 0.764, 0.2641, 0.8315], ["N", 0.0516, 0.9629, 0.6486], ["O", 0.7837, 0.0275, 0.5363], ["O", 0.6782, 0.718, 0.7366], ["N", 0.4087, 0.699, 0.6486], ["Al", 0.2342, 0.6435, 0.6268], ["N", 0.1828, 0.8534, 0.7694], ["Al", 0.9256, 0.2079, 0.753], ["Al", 0.5072, 0.5871, 0.3299], ["N", 0.5584, 0.7592, 0.357], ["O", 0.3816, 0.7551, 0.7569], ["N", 0.1861, 0.4598, 0.632], ["Al", 0.7969, 0.6076, 0.3468], ["N", 0.9428, 0.6018, 0.3127], ["Al", 0.9359, 0.7693, 0.8416], ["Al", 0.7063, 0.297, 0.6255], ["N", 0.5277, 0.3089, 0.3965], ["N", 0.1714, 0.8765, 0.3072], ["Al", 0.1651, 0.8664, 0.4372], ["Al", 0.5547, 0.7081, 0.6123], ["O", 0.9724, 0.4404, 0.4753], ["N", 0.4152, 0.7684, 0.4447], ["N", 0.2043, 0.4712, 0.4133], ["O", 0.0482, 0.2691, 0.7068], ["O", 0.9714, 0.3097, 0.5687], ["N", 0.7094, 0.2547, 0.5576], ["Al", 0.7183, 0.889, 0.7424], ["Al", 0.079, 0.7024, 0.7296], ["Al", 0.2571, 0.6522, 0.407], ["Al", 0.5974, 0.314, 0.5257], ["O", 0.331, 0.4479, 0.7304], ["Al", 0.6833, 0.5969, 0.6852], ["Al", 0.6659, 0.256, 0.4053], ["H", 0.3345, 0.0493, 0.2003], ["H", 0.4718, 0.0403, 0.205], ["H", 0.4376, 0.5988, 0.2353], ["H", 0.8002, 0.0712, 0.1962], ["H", 0.1712, 0.2866, 0.9285], ["H", 0.4584, 0.5783, 0.8638], ["H", 0.6328, 0.3588, 0.8662], ["H", 0.0555, 0.6976, 0.9001]]}, "structure_after_r2scan": {"lattice_angstrom": [[11.46, 0.0, 0.0], [-5.73, 9.924, 0.0], [0.0, 0.0, 26.155]], "sites_fractional": [["Mo", 0.1251, 0.7321, 0.0539], ["Se", 0.79, 0.398, 0.9916], ["Se", 0.7921, 0.3991, 0.1193], ["Mo", 0.2915, 0.0635, 0.0563], ["Se", 0.9561, 0.7313, 0.9912], ["Se", 0.9597, 0.7304, 0.1186], ["Mo", 0.1244, 0.2323, 0.0561], ["Se", 0.791, 0.8982, 0.9921], ["Se", 0.7913, 0.8971, 0.1183], ["Mo", 0.2919, 0.5667, 0.0562], ["Se", 0.9568, 0.2319, 0.9923], ["Se", 0.9584, 0.2349, 0.119], ["Mo", 0.4578, 0.8989, 0.0558], ["Se", 0.1259, 0.5645, 0.9911], ["Se", 0.1239, 0.5664, 0.1188], ["Mo", 0.4588, 0.3989, 0.0564], ["Se", 0.1255, 0.0636, 0.9933], ["Se", 0.1237, 0.064, 0.12], ["Mo", 0.6238, 0.7304, 0.0558], ["Se", 0.2946, 0.4019, 0.9939], ["Se", 0.2913, 0.3993, 0.12], ["Mo", 0.7915, 0.066, 0.0557], ["Se", 0.4583, 0.7322, 0.9922], ["Se", 0.4581, 0.7327, 0.1198], ["Mo", 0.6251, 0.2316, 0.0559], ["Se", 0.2928, 0.9001, 0.9913], ["Se", 0.2902, 0.8962, 0.1197], ["Mo", 0.7906, 0.5648, 0.0554], ["Se", 0.4576, 0.2314, 0.9926], ["Se", 0.4586, 0.2315, 0.1194], ["Mo", 0.958, 0.897, 0.0556], ["Se", 0.6234, 0.5643, 0.992], ["Se", 0.6254, 0.5651, 0.1201], ["Mo", 0.9578, 0.3996, 0.0549], ["Se", 0.6244, 0.065, 0.9922], ["Se", 0.6247, 0.0651, 0.1196], ["Al", 0.1993, 0.1501, 0.8539], ["Al", 0.8852, 0.8197, 0.6189], ["N", 0.1892, 0.5011, 0.8227], ["O", 0.3881, 0.9022, 0.69], ["N", 0.9179, 0.1057, 0.6342], ["Al", 0.9078, 0.4055, 0.3095], ["N", 0.2613, 0.6327, 0.3298], ["Al", 0.6554, 0.0588, 0.5448], ["Al", 0.469, 0.9458, 0.4384], ["N", 0.1007, 0.0785, 0.3609], ["N", 0.3185, 0.997, 0.6023], ["N", 0.7716, 0.6382, 0.8287], ["O", 0.0339, 0.9776, 0.2716], ["Al", 0.2246, 0.1002, 0.6141], ["N", 0.1171, 0.6796, 0.4084], ["Al", 0.8912, 0.9949, 0.8174], ["O", 0.6999, 0.1018, 0.8651], ["N", 0.4144, 0.1863, 0.5125], ["Al", 0.6395, 0.099, 0.7297], ["N", 0.857, 0.799, 0.5474], ["N", 0.6483, 0.3212, 0.8294], ["N", 0.9388, 0.5473, 0.5572], ["N", 0.3414, 0.2503, 0.6567], ["N", 0.3793, 0.4133, 0.5559], ["Al", 0.3654, 0.8909, 0.7584], ["O", 0.3671, 0.1488, 0.3074], ["O", 0.5974, 0.3495, 0.62], ["O", 0.6212, 0.0623, 0.4032], ["Al", 0.2721, 0.2514, 0.5171], ["Al", 0.2349, 0.4556, 0.5611], ["N", 0.4656, 0.5898, 0.8259], ["N", 0.6351, 0.5158, 0.3105], ["N", 0.83, 0.6409, 0.636], ["Al", 0.9334, 0.9742, 0.3344], ["N", 0.4903, 0.9249, 0.3088], ["Al", 0.3947, 0.1702, 0.4377], ["Al", 0.7355, 0.9849, 0.6412], ["O", 0.1711, 0.3448, 0.5091], ["Al", 0.9422, 0.5644, 0.6293], ["Al", 0.4387, 0.7474, 0.3064], ["Al", 0.7386, 0.4896, 0.7917], ["Al", 0.188, 0.0365, 0.3158], ["N", 0.1417, 0.2426, 0.8927], ["O", 0.8942, 0.0115, 0.7418], ["N", 0.5325, 0.5408, 0.6476], ["N", 0.6456, 0.9469, 0.7047], ["Al", 0.9635, 0.1302, 0.5629], ["Al", 0.1353, 0.6983, 0.333], ["O", 0.4341, 0.2283, 0.7489], ["N", 0.9519, 0.5436, 0.766], ["Al", 0.0658, 0.3239, 0.8563], ["Al", 0.8893, 0.1837, 0.2741], ["Al", 0.5766, 0.9576, 0.8356], ["Al", 0.5311, 0.2853, 0.6902], ["N", 0.074, 0.7069, 0.8629], ["Al", 0.0815, 0.0959, 0.4263], ["N", 0.8432, 0.7536, 0.2344], ["N", 0.3421, 0.9959, 0.4245], ["Al", 0.8919, 0.3732, 0.5337], ["N", 0.9811, 0.1802, 0.4345], ["N", 0.2523, 0.6413, 0.5532], ["Al", 0.1161, 0.6861, 0.5379], ["N", 0.5079, 0.5298, 0.4439], ["Al", 0.5577, 0.712, 0.4236], ["N", 0.5569, 0.7161, 0.5403], ["Al", 0.1536, 0.8565, 0.6308], ["Al", 0.3414, 0.4096, 0.414], ["Al", 0.4726, 0.1669, 0.8053], ["Al", 0.7361, 0.8384, 0.5168], ["O", 0.2155, 0.8378, 0.5015], ["N", 0.6898, 0.4417, 0.7232], ["N", 0.824, 0.0562, 0.3326], ["O", 0.2634, 0.2742, 0.8035], ["O", 0.7285, 0.826, 0.6336], ["N", 0.0156, 0.9415, 0.8297], ["N", 0.518, 0.0394, 0.7828], ["N", 0.1215, 0.099, 0.552], ["Al", 0.9385, 0.5126, 0.4193], ["N", 0.5933, 0.167, 0.6746], ["Al", 0.468, 0.3234, 0.333], ["Al", 0.8093, 0.6106, 0.5562], ["Al", 0.8727, 0.7775, 0.4199], ["Al", 0.5213, 0.5396, 0.5155], ["Al", 0.4648, 0.3848, 0.6102], ["N", 0.391, 0.833, 0.852], ["Al", 0.8353, 0.3977, 0.7219], ["N", 0.037, 0.9091, 0.454], ["O", 0.9366, 0.3759, 0.8563], ["Al", 0.4674, 0.0181, 0.6387], ["N", 0.8163, 0.5859, 0.4177], ["Al", 0.639, 0.9626, 0.3467], ["Al", 0.4209, 0.7629, 0.5165], ["N", 0.849, 0.3467, 0.3788], ["N", 0.2941, 0.0572, 0.8371], ["Al", 0.0422, 0.5379, 0.8256], ["O", 0.5988, 0.988, 0.6082], ["N", 0.7008, 0.8784, 0.8133], ["Al", 0.6451, 0.4614, 0.4432], ["O", 0.2693, 0.2335, 0.4449], ["Al", 0.9229, 0.2172, 0.3736], ["O", 0.1519, 0.088, 0.7346], ["N", 0.882, 0.792, 0.3473], ["O", 0.8096, 0.279, 0.2654], ["Al", 0.6517, 0.6916, 0.8086], ["N", 0.7997, 0.2392, 0.7583], ["Al", 0.0784, 0.3514, 0.4568], ["O", 0.0728, 0.8023, 0.5716], ["Al", 0.0361, 0.9093, 0.5261], ["Al", 0.2965, 0.2531, 0.7298], ["N", 0.0301, 0.3271, 0.3154], ["Al", 0.676, 0.6436, 0.2568], ["Al", 0.356, 0.5015, 0.6684], ["N", 0.885, 0.3882, 0.6552], ["Al", 0.3766, 0.9825, 0.2868], ["Al", 0.2023, 0.4403, 0.338], ["N", 0.653, 0.4894, 0.5222], ["O", 0.6926, 0.3231, 0.4658], ["O", 0.9674, 0.176, 0.816], ["Al", 0.9839, 0.7832, 0.2862], ["Al", 0.0072, 0.3092, 0.6419], ["N", 0.5113, 0.6505, 0.2616], ["N", 0.3624, 0.4116, 0.3428], ["N", 0.8795, 0.0721, 0.2201], ["N", 0.4201, 0.036, 0.2191], ["O", 0.733, 0.8005, 0.4497], ["Al", 0.3087, 0.4429, 0.7959], ["Al", 0.3561, 0.675, 0.8229], ["Al", 0.3588, 0.001, 0.5276], ["Al", 0.1552, 0.9794, 0.7813], ["Al", 0.0216, 0.0722, 0.6873], ["N", 0.4941, 0.9575, 0.5125], ["Al", 0.4702, 0.8054, 0.6973], ["N", 0.1186, 0.686, 0.6594], ["Al", 0.906, 0.9318, 0.2252], ["Al", 0.2511, 0.8675, 0.8492], ["Al", 0.7702, 0.2501, 0.8314], ["N", 0.0571, 0.9497, 0.6483], ["O", 0.7889, 0.014, 0.5358], ["O", 0.6834, 0.7038, 0.7365], ["N", 0.4136, 0.6854, 0.6482], ["Al", 0.2396, 0.6304, 0.6263], ["N", 0.1866, 0.8375, 0.7698], ["Al", 0.9304, 0.1937, 0.7521], ["Al", 0.5141, 0.5774, 0.3282], ["N", 0.5663, 0.7494, 0.3555], ["O", 0.3865, 0.7408, 0.7571], ["N", 0.1911, 0.4467, 0.6318], ["Al", 0.8053, 0.5986, 0.3449], ["N", 0.9512, 0.5941, 0.3103], ["Al", 0.9434, 0.7586, 0.8436], ["Al", 0.7105, 0.2837, 0.6247], ["N", 0.5353, 0.3001, 0.3958], ["N", 0.1816, 0.8683, 0.3032], ["Al", 0.1714, 0.8562, 0.4362], ["Al", 0.5605, 0.6947, 0.6122], ["O", 0.9803, 0.4309, 0.474], ["N", 0.4225, 0.7575, 0.4438], ["N", 0.2121, 0.462, 0.4121], ["O", 0.0533, 0.2548, 0.7062], ["O", 0.9761, 0.2962, 0.568], ["N", 0.7144, 0.2415, 0.5568], ["Al", 0.724, 0.8746, 0.7416], ["Al", 0.083, 0.6873, 0.7295], ["Al", 0.264, 0.6428, 0.4054], ["Al", 0.6033, 0.3016, 0.5243], ["O", 0.3349, 0.4321, 0.7303], ["Al", 0.6885, 0.5827, 0.6847], ["Al", 0.6739, 0.2466, 0.4042], ["H", 0.4031, 0.1122, 0.2099], ["H", 0.5215, 0.0757, 0.2157], ["H", 0.4448, 0.5897, 0.2343], ["H", 0.8044, 0.0631, 0.1969], ["H", 0.1432, 0.2429, 0.9311], ["H", 0.4635, 0.5613, 0.8633], ["H", 0.6411, 0.3463, 0.8664], ["H", 0.0638, 0.6835, 0.9011]]}, "definitions": "The barrier for holes is the channel's valence edge less the insulator's, and that for electrons is the insulator's conduction edge less the channel's. By our own rule, the glass's valence edge passes over one filled level for every 20 anions, which in oxides usually puts it 0.2 to 0.7 eV under the highest, and with nitrogen can put it further. Its conduction edge passes over up to as many empty levels that are spread over fewer than ten atoms.", "run_times": ["r²SCAN and HSE06 on the channel in our DFT code, 2 runs (3 to 12 atoms): 10 to 58 s each on 16 vCPUs (AMD EPYC).", "melt, quench and vibrations of the glass with PET-MAD, 6 runs (135 atoms): 2,981 to 3,969 s each on 4 vCPUs (AMD EPYC).", "r²SCAN relaxation of the glass in our DFT code, 6 runs (135 atoms): 101 to 313 s each on 16 vCPUs (AMD EPYC, Intel Xeon).", "levels of the glass in our DFT code, once with HSE06 and twice with dielectric-dependent PBE0, 6 runs (135 atoms): 125 to 267 s each on 16 vCPUs (AMD EPYC).", "melt and quench of the film with PET-MAD, 16 runs (176 atoms): 951 to 3,625 s each on 4 vCPUs (AMD EPYC, Intel Xeon).", "relaxation of the sheet on the film with PET-MAD and D3, 16 runs (212 atoms): 435 to 797 s each on 4 vCPUs (AMD EPYC).", "r²SCAN+rVV10 relaxation of the stack in our DFT code, 16 runs (212 atoms): 73 to 247 s each on 16 vCPUs (AMD EPYC, Intel Xeon)."]}